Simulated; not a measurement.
{"formula": "RhPdSi", "space_group": "F-43m", "property": "plasma frequency and Fermi velocity", "method": {"name": "r²SCAN", "program": "The DFT code and BoltzTraP2 26.3.1", "known_error": "In our tests on 28 metals, its plasma frequencies missed the measured ones by 13% in the median and were mostly too high, most of all in the magnets Fe and FeSn, at 1.7 and 2.6 times the measured."}, "notes": ["BoltzTraP2 interpolated the bands from 165 irreducible k-points. The sums over the Fermi surface are at 300 K, without spin–orbit coupling. The plasma frequency is Drude's, unscreened. All electrons are taken to have one mean free path λ, which isn't calculated. Correlations that make electrons heavier are left out."], "structure": {"cell": {"a": 5.612}, "sites": [["Rh", "4a", 0, 0, 0], ["Pd", "4b", 0.5, 0.5, 0.5], ["Si", "4c", 0.25, 0.25, 0.25]], "relaxed_in": "r²SCAN", "starting_structure": "a calculated one from the Alexandria database"}, "values": {"plasma_frequency_eV": 6.41, "rms_fermi_velocity_1e5_m_per_s": 7.63, "resistivity_times_mean_free_path_1e-16_ohm_m2": 10.1}, "ground_state": {"method": "r²SCAN", "program": "dft", "energy_above_hull_meV_per_atom": 0, "magnetic_order": "none"}, "notes_on_the_results": {"notes": ["On their own k-mesh, these sums have 0.40 states per eV and atom at the Fermi level."]}, "run_times": {"this_property": ["r²SCAN single point with band energies, 3 runs (3 atoms, 1,024 k-points): from 7 s (bands at 72 k-points) to 9 s (bands at 320 k-points) on 4 vCPUs (AMD EPYC), summing to 24 s.", "BoltzTraP2, band interpolation and Boltzmann transport, 2 runs (3 atoms, 4 bands): 8 s (72 irreducible k-points) and 10 s (165 irreducible k-points) on 4 vCPUs (AMD EPYC).", "Together these used 2.8 vCPU-minutes."]}}